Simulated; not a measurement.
{"formula": "TlTiWO5F", "space_group": "Ima2", "property": "effective masses", "method": {"name": "r²SCAN without spin–orbit coupling or phonons, as the bare bands' conductivity masses, averaged over each edge's carriers at 300 K", "program": "The DFT code and BoltzTraP2 26.3.1", "known_error": "We have no test on bands as narrow as its holes', whose masses depend strongly on the functional, and whose real carriers often hop as small polarons, while in our tests the electrons' masses of 12 semiconductors were 8% off HSE06's."}, "notes": ["A carrier's mass is the harmonic mean over directions.", "The distance to the next band is the least at one k-point, among the states within 0.1 eV of the edge.", "Spin–orbit coupling on its heavy atoms can change the masses markedly.", "Coordinates of k are in the reciprocal axes of the conventional cell.", "The remaining notes are on the crystal's structure and ground state.", "In a wide-gap oxide of Ti, V, Nb, Ta, Mo or W, the gap in r²SCAN is typically 0 to 15% below the measured edge of absorption, by our tests."], "caution": "Some of these results are doubtful; see the notes after them.", "values": {"electron_mass_mₑ": 2.2, "electron_masses_by_direction_mₑ": {"along a": 1.8, "along c": 2.4, "along b": 2.5}, "electron_density_of_states_mass_mₑ": 2.4, "effective_density_of_conduction_states_at_300_K_per_cm3": 9.3e+19, "conduction_bottom_at": "Γ", "distance_to_the_next_conduction_band_eV": 0.05, "hole_mass_mₑ": 3.6, "hole_masses_by_direction_mₑ": {"along a": 1.9, "along b": 4.2, "along c": 15}, "hole_density_of_states_mass_mₑ": 14, "effective_density_of_valence_states_at_300_K_per_cm3": 1.3e+21, "valence_top_at": "near k = (0.33, 0.54, 0.44)", "distance_to_the_next_valence_band_eV": 0.0}, "structure": {"cell": {"a": 7.243, "b": 10.176, "c": 7.394}, "sites": [["Tl", "4b", 0.25, 0.1402, 0], ["Ti", "4b", 0.25, 0.7309, 0.358], ["W", "4a", 0, 0, 0.5907], ["O", "4b", 0.25, 0.064, 0.6171], ["O", "8c", 0.0634, 0.6218, 0.3005], ["O", "8c", 0.0658, 0.6269, 0.935], ["F", "4b", 0.25, 0.6815, 0.618]], "relaxed_in": "r²SCAN", "starting_structure": "a calculated one from the Materials Project"}, "ground_state": {"method": "r²SCAN", "program": "dft", "energy_above_hull_meV_per_atom": 22, "magnetic_order": "none"}, "notes_on_the_results": {"notes": ["HSE06 puts the conduction bottom near k = (0.67, 0, 0), so the electrons' masses may differ from these.", "With spin–orbit coupling the conduction bottom is at a point near k = (0.17, 0, 0), so the electrons' masses may differ from these."]}, "run_times": {"this_property": ["r²SCAN single point with band energies, 5 runs (18 atoms, 45 k-points): from 11 s (bands at 38 k-points) to 2.0 min (bands at 320 k-points) on 16 vCPUs, summing to 4.3 min.", "r²SCAN single point with band energies, 2 runs (18 atoms, 45 k-points): 11 s (bands at 1 k-point) and 21 s (bands at 19 k-points) on 4 vCPUs (Intel Xeon).", "BoltzTraP2, band interpolation and Boltzmann transport (18 atoms, 11 bands, 522 irreducible k-points): 16 s on 4 vCPUs (AMD EPYC).", "Together these used 71 vCPU-minutes."]}}